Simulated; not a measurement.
{"formula": "Cs3OsF7", "space_group": "P4/mbm", "property": "effective masses", "method": {"name": "r²SCAN without spin–orbit coupling or phonons, as the bare bands' conductivity masses, averaged over each edge's carriers at 300 K", "program": "The DFT code and BoltzTraP2 26.3.1"}, "notes": ["A carrier's mass is the harmonic mean over directions.", "The distance to the next band is the least at one k-point, among the states within 0.1 eV of the edge.", "A density-of-states mass is that of one band with both spins which would hold as many carriers.", "Spin–orbit coupling on its heavy atoms can change the masses markedly.", "The moments are held in their order, which a real crystal may have lost at 300 K. Another order, even of nearly the same energy, can halve or double a heavy mass.", "Values are capped at 50 mₑ. A heavier mass is only rough, and the interpolation's noise can make it far too light.", "The remaining notes are on the crystal's structure and ground state.", "The magnetic orders were compared without spin–orbit coupling, which is strong on Os, and can change which is lowest.", "r²SCAN can choose the wrong magnetic order, or give one to a crystal that really has none."], "caution": "Some of these results are doubtful; see the notes after them.", "structure": {"cell": {"a": 8.517, "c": 6.265}, "sites": [["Cs", "2a", 0, 0, 0], ["Cs", "4h", 0.189, 0.689, 0.5], ["Os", "2d", 0, 0.5, 0], ["F", "2b", 0, 0, 0.5], ["F", "4g", 0.1636, 0.6636, 0], ["F", "8k", 0.3856, 0.8856, 0.218]], "relaxed_in": "r²SCAN", "starting_structure": "a calculated one from the Alexandria database"}, "values": {"electron_mass_mₑ": 20, "electron_masses_by_direction_mₑ": {"in the ab plane": 42, "along c": 9.4}, "electron_density_of_states_mass_mₑ": 7.2, "effective_density_of_conduction_states_at_300_K_per_cm3": 4.8e+20, "conduction_bottom_at": "Γ", "distance_to_the_next_conduction_band_of_its_spin_eV": 0.0, "distance_to_the_conduction_bottom_of_the_other_spin_eV": 2.41, "hole_mass_mₑ": "over 50", "hole_masses_by_direction_mₑ": {"in the ab plane": "over 50", "along c": "over 50"}, "hole_density_of_states_mass_mₑ": 21, "effective_density_of_valence_states_at_300_K_per_cm3": 2.3e+21, "valence_top_at": "M", "distance_to_the_next_valence_band_of_its_spin_eV": 0.0, "distance_to_the_valence_top_of_the_other_spin_eV": 0.61}, "ground_state": {"method": "r²SCAN", "program": "dft", "energy_above_hull_meV_per_atom": 0, "magnetic_order": "ferromagnetic", "kind_of_order_is_decided_in_this_method": false}, "notes_on_the_results": {"notes": ["Holes, whose edge lies at M: 880 mₑ in the ab plane and 70 along c, with a harmonic mean of 180. Their density-of-states mass, that of one band with both spins which would hold as many carriers as all their valleys do, is 20.5 mₑ. Two bands of one spin meet at the edge, to within 5 meV. The other spin's edge lies about 0.61 eV lower.", "The gap of these bands, 0.69 eV, is well under HSE06's, 2.25, so their edges may be other states than the real ones, or have other shapes.", "The remaining notes are on the crystal's structure and ground state.", "The magnetic order is undecided, since the lowest states are too close to rank with confidence.", "The gap depends on the order: in r²SCAN and on the same k-points, another state, with opposed spins and no net moment, has a gap that is 0.06 eV wider.", "Without a U, the gap in r²SCAN of a compound with moments on an open d shell can be several times too narrow.", "By the formula's charges, its Os has four 5d electrons, and in an octahedron spin–orbit coupling usually leaves such an ion with no moment (J = 0). So the real crystal may well have no moments on Os, and no order of them. In our tests K₂OsBr₆ and Ba₂YIrO₆ kept their moments even with the coupling, though both are really non-magnetic (Warzanowski et al., doi:10.1103/PhysRevB.108.125120, 2023; and Hammerath et al., arXiv:1707.06027, 2017)."], "on_the_method": {"known_error": "We have no test on magnets or on bands as narrow as its electrons' and holes', whose masses depend strongly on the functional, and whose real carriers often hop as small polarons."}}, "run_times": {"this_property": ["r²SCAN single point with band energies, 4 runs (22 atoms, 108 k-points, spin-polarised): from 16 s (bands at 24 k-points) to 1.9 min (bands at 320 k-points) on 16 vCPUs, summing to 3.9 min.", "BoltzTraP2, band interpolation and Boltzmann transport (22 atoms, 6 bands, 68 irreducible k-points): 3 s on 4 vCPUs (AMD EPYC).", "Together these used 62 vCPU-minutes."]}}